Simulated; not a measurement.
{"formula": "AgBiS2", "space_group": "R-3m", "property": "electric field gradients and quadrupole couplings", "method": {"name": "r²SCAN", "program": "dft", "known_error": "In our tests on 74 crystals, 83 quadrupole couplings of various elements lay typically 10% from the measured ones, and within 25% four times in five, though small ones can be far off."}, "notes": ["The gradients are for atoms at rest. Vzz is the tensor's principal value of largest size. A coupling is the size of eQVzz/h, for the isotope's tabulated quadrupole moment Q (Stone, IAEA, INDC(NDS)-0833, 2021, and for Bi arXiv:2503.19488). The gradients are calculated with harder PAW data than usual, which can change the gradients at elements other than Bi by about a tenth.", "Spin–orbit coupling is left out, which can move the gradients at and beside Bi. In our tests it moved some heavy elements' by next to nothing, and Bi's in Bi₂Se₃ by over half.", "The remaining notes are on the crystal's structure and ground state.", "A measured crystal that otherwise matches it is reported with a distortion to a lower symmetry, which the calculated one lacks.", "A real form can lie above another if it is made at high pressure or temperature. DFT can also misrank two forms, as r²SCAN puts rutile above anatase, and hcp Co above bcc.", "r²SCAN puts Cu's and Ag's filled d levels too high, so such a compound's gap is typically 0.6 to 1.1 eV too narrow, and can close.", "With spin–orbit coupling a gap in r²SCAN is usually too narrow, so it needn't be nearer the real one than the gap without."], "structure": {"cell": {"a": 4.027, "c": 19.014}, "sites": [["Ag", "3a", 0, 0, 0], ["Bi", "3b", 0, 0, 0.5], ["S", "6c", 0, 0, 0.2524]], "relaxed_in": "r²SCAN", "starting_structure": "a measured one from the Crystallography Open Database"}, "values": {"sites": {"Ag": {"Vzz_1e21_V_per_m2": 0.96, "asymmetry": 0.0}, "Bi": {"Vzz_1e21_V_per_m2": 3.08, "asymmetry": 0.0, "Vzz_axis": "along c", "isotope": "209Bi", "quadrupole_coupling_size_MHz": 31.4, "highest_NQR_line_MHz": 5.24}, "S": {"Vzz_1e21_V_per_m2": -0.33, "asymmetry": 0.0, "isotope": "33S", "quadrupole_coupling_size_MHz": 0.556, "highest_NQR_line_MHz": 0.278}}}, "ground_state": {"method": "r²SCAN", "program": "dft", "energy_above_hull_meV_per_atom": 10, "magnetic_order": "none"}, "notes_on_the_results": {"notes": ["By Löwdin's projections, Bi's p orbital along the axis of Vzz holds 0.72 electrons, and the two across it 0.73 each on average. These counts move charge from anions to cations, so they compare only between sites with like neighbours, and to about 0.03 electron. In our tests an imbalance of under 0.2 electron followed the gradient poorly.", "The remaining notes are on the crystal's structure and ground state.", "The crystal's relaxation began in space group P-3m1 with 12 atoms in the primitive cell, and ended within 0.03 Å of the higher symmetry of space group R-3m.", "The crystal lies 10 meV per atom above another structure of this formula, one from our own calculations in space group P3_121."]}, "run_times": {"this_property": ["r²SCAN single point with electric field gradients (4 atoms, 500 k-points, 800 eV cutoff): 9 s on 4 vCPUs (AMD EPYC).", "r²SCAN single point (4 atoms, 500 k-points): 5 s on 4 vCPUs (AMD EPYC).", "Together these used 56 vCPU-seconds."]}}